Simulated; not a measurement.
{"material": "amorphous In₇₀Hf₃₀ oxide", "family": "amorphous oxide semiconductors", "design": {"base": "In", "second": "Hf", "second_percent": 30, "third": null, "third_percent": 0, "fourth": null, "fourth_percent": 0}, "nominal_atomic_percent": {"Hf": 11.32, "In": 26.42, "O": 62.26}, "method": "One cell of this glass, which learned potentials quenched from the melt and DFT then relaxed. One cell's values scatter about the glass's. Springs kept the hot anions from pairing. So fast a quench leaves more disorder than a real glass has, and the composition may really crystallise or unmix. VASP then calculated the cells in r²SCAN+rVV10 at one k-point, without spin. A cell counts as relaxed if no force is over 0.15 eV/Å. A learned potential proposes how the ions follow a strain or a field, and directions in which it slides are pinned. That can leave one cell's modulus a fifth too high. The moduli are Voigt's averages, an upper bound. Neighbours are counted within 1.32 times the cation's usual distance to its three nearest anions, and their means are over the cations. The mean bond length averages each kind of bond's median. The formation energy is from the elements' crystals and molecules, whose runs had their own cutoff and k-meshes, with no correction. The electrons' responses are plain r²SCAN's. ε∞ is from our DFT code, by perturbation theory on a 3×3×3 mesh, with the cells as VASP had relaxed them. The ions' part of κ is VASP's, with Born charges from a finite field at one k-point. The spectrum is VASP's, of independent electrons on a 3×3×3 mesh, with the empty bands raised by HSE06's shift. Tauc's line is fitted where α is 30,000 to 200,000 per cm, and no gap is given where it ends well below the cells' lowest transitions. The index is at 633 nm, from our DFT code's ε∞, with that spectrum's dispersion.", "check_against_measurements": {"summary": "Against measurements on dense films and bulk glasses of oxides and oxynitrides, this method's mean error, and its root-mean-square error in a change, were: density 1% low and 5% (45 cases); Young's modulus 18% low and 21% (29 cases); index 1% high and 3% (34 cases); dielectric constant κ 3% low and 37% (76 cases); Tauc gap 13% low and 23% (31 cases, and 1 with no value). Over amorphous materials of all sorts, they were 1% high and 2% for 50 bond lengths, and 1% high and 13% for 53 coordination numbers. No formation energy or thermal conductivity was compared. Those cases had ε∞ from VASP's finite field at one k-point, so the index and κ with our DFT code's ε∞ haven't been compared with measurements.", "properties": {"density": {"bar": "met", "least_change_taken_as_resolved": "12%"}, "Young's modulus": {"bar": "missed, with an error in a change of 21% (23% among films), against a bar of 11% and 64% for predicting no change", "least_change_taken_as_resolved": "26%"}, "refractive index": {"bar": "missed, with an error in a change of 4.1% among films, against a bar of 3.5% and 19% for predicting no change", "least_change_taken_as_resolved": "7%"}, "dielectric constant κ": {"bar": "missed, with an error in a change of 37% (45% among films), against a bar of 15% and 90% for predicting no change", "least_change_taken_as_resolved": "57%"}, "mean bond length": {"bar": "missed, with an error in a change of 2.7% among films, against a bar of 2% and 22% for predicting no change", "least_change_taken_as_resolved": "4%"}, "mean coordination number": {"bar": "missed, with an error in a change of 13% (15% among films), against a bar of 10% and 69% for predicting no change", "least_change_taken_as_resolved": "17%"}}}, "atoms_in_the_cell": {"Hf": 11, "In": 26, "O": 61}, "density_g_per_cm3": 7.606, "youngs_modulus_gpa": 123.395, "mean_coordination": 5.838, "mean_bond_length_angstrom": 2.145, "formation_energy_ev_per_atom": -2.419, "static_dielectric_constant": 18.553, "refractive_index": 2.118, "bulk_modulus_gpa": 119.697, "shear_modulus_gpa": 46.452, "electronic_dielectric_constant": 4.307, "hse06_gap_between_levels_at_gamma_ev": 3.125, "failures": [], "structure_from_the_learned_potential": {"cubic_cell_side_angstrom": 10.887, "positions_angstrom": {"Hf": [[3.871, 6.32, 5.757], [6.761, 5.553, 4.285], [0.994, 10.515, 9.773], [0.241, 10.272, 2.237], [1.336, 4.434, 4.968], [0.991, 1.329, 4.646], [8.835, 2.851, 4.946], [1.188, 7.033, 3.106], [10.015, 3.933, 2.161], [10.831, 2.812, 7.685], [3.318, 9.926, 2.118]], "In": [[1.034, 9.155, 5.658], [7.528, 0.757, 2.361], [6.079, 8.584, 0.085], [6.105, 8.687, 3.232], [9.209, 8.148, 4.492], [5.033, 2.008, 10.859], [1.223, 6.466, 7.826], [8.553, 10.851, 6.095], [9.386, 1.216, 10.76], [5.642, 2.919, 6.14], [4.173, 5.834, 1.328], [7.019, 3.969, 1.455], [4.219, 0.065, 5.447], [3.689, 8.604, 8.263], [8.883, 5.497, 6.932], [7.291, 2.902, 8.797], [5.793, 5.503, 9.024], [3.952, 2.381, 2.841], [1.941, 2.596, 0.296], [6.087, 10.882, 8.251], [1.492, 7.509, 10.71], [9.365, 8.699, 8.673], [2.786, 1.523, 7.899], [6.516, 8.205, 6.412], [9.832, 4.958, 9.988], [8.911, 7.325, 1.186]], "O": [[10.394, 8.244, 2.446], [5.073, 4.799, 5.215], [1.662, 9.486, 0.697], [6.742, 1.143, 9.91], [7.886, 1.255, 4.336], [5.971, 2.177, 1.947], [5.137, 6.859, 7.452], [8.226, 4.213, 3.427], [4.511, 8.298, 1.66], [10.026, 1.58, 6.158], [0.615, 8.645, 9.124], [2.767, 6.912, 9.206], [2.513, 7.888, 6.566], [0.6, 0.918, 0.551], [4.575, 10.109, 3.649], [3.711, 0.85, 1.22], [7.777, 7.212, 3.022], [3.351, 2.399, 9.701], [1.534, 2.631, 6.358], [7.61, 9.491, 7.686], [2.373, 5.177, 6.56], [8.048, 8.098, 10.369], [2.138, 0.063, 5.82], [10.551, 6.664, 0.043], [5.426, 7.276, 4.663], [6.711, 9.878, 1.66], [7.974, 5.068, 8.756], [7.516, 9.393, 4.813], [7.312, 1.516, 7.046], [9.325, 10.768, 1.601], [7.508, 4.126, 5.833], [9.962, 9.317, 6.473], [8.724, 5.146, 0.981], [1.959, 8.892, 3.343], [4.982, 9.557, 6.756], [10.053, 6.825, 7.933], [6.162, 3.82, 10.486], [0.19, 7.32, 4.954], [2.187, 2.993, 3.942], [0.205, 5.2, 3.308], [4.653, 1.262, 7.189], [10.673, 10.546, 4.197], [5.76, 5.256, 2.541], [8.637, 2.459, 1.368], [2.594, 5.99, 4.174], [0.258, 3.755, 0.561], [10.297, 4.219, 6.004], [9.855, 10.632, 9.412], [2.608, 10.4, 8.62], [3.521, 3.714, 1.282], [5.543, 3.764, 7.98], [0.913, 1.538, 8.837], [1.861, 0.548, 2.97], [5.39, 6.573, 10.688], [5.069, 9.549, 9.525], [10.451, 2.609, 3.687], [7.916, 6.767, 5.65], [0.448, 4.553, 8.568], [4.824, 1.866, 4.594], [9.343, 2.753, 9.217], [2.252, 6.524, 1.463]]}}, "structure_relaxed_by_dft": {"cubic_cell_side_angstrom": 10.896, "positions_angstrom": {"Hf": [[3.874, 6.321, 5.755], [6.763, 5.549, 4.281], [1.006, 10.536, 9.786], [0.222, 10.277, 2.248], [1.324, 4.441, 4.965], [0.994, 1.344, 4.647], [8.835, 2.857, 4.953], [1.188, 7.032, 3.105], [10.005, 3.945, 2.166], [10.827, 2.821, 7.691], [3.31, 9.935, 2.13]], "In": [[1.058, 9.157, 5.65], [7.53, 0.758, 2.354], [6.098, 8.588, 0.09], [6.109, 8.695, 3.246], [9.227, 8.128, 4.512], [5.032, 1.98, 10.861], [1.229, 6.47, 7.825], [8.586, 10.853, 6.073], [9.391, 1.227, 10.76], [5.645, 2.914, 6.147], [4.181, 5.871, 1.342], [7.019, 3.971, 1.435], [4.22, 0.064, 5.457], [3.705, 8.608, 8.27], [8.87, 5.504, 6.954], [7.288, 2.906, 8.801], [5.767, 5.499, 9.037], [3.967, 2.417, 2.842], [1.934, 2.634, 0.298], [6.113, 10.885, 8.246], [1.503, 7.526, 10.708], [9.387, 8.707, 8.677], [2.788, 1.516, 7.892], [6.528, 8.207, 6.42], [9.847, 4.993, 9.991], [8.914, 7.331, 1.199]], "O": [[10.388, 8.253, 2.477], [5.07, 4.795, 5.214], [1.647, 9.497, 0.72], [6.757, 1.136, 9.913], [7.907, 1.252, 4.326], [5.978, 2.179, 1.945], [5.142, 6.86, 7.453], [8.237, 4.22, 3.434], [4.501, 8.299, 1.657], [10.032, 1.586, 6.161], [0.641, 8.659, 9.11], [2.783, 6.897, 9.212], [2.536, 7.893, 6.564], [0.603, 0.939, 0.538], [4.565, 10.098, 3.665], [3.724, 0.84, 1.241], [7.771, 7.2, 3.035], [3.338, 2.38, 9.713], [1.523, 2.653, 6.342], [7.639, 9.497, 7.68], [2.369, 5.181, 6.554], [8.071, 8.12, 10.382], [2.136, 0.083, 5.839], [10.571, 6.684, 0.07], [5.428, 7.276, 4.663], [6.717, 9.875, 1.667], [7.967, 5.067, 8.779], [7.533, 9.394, 4.814], [7.33, 1.527, 7.038], [9.326, 10.779, 1.595], [7.499, 4.129, 5.831], [9.993, 9.312, 6.472], [8.723, 5.159, 0.979], [1.942, 8.905, 3.37], [4.999, 9.563, 6.755], [10.054, 6.809, 7.976], [6.146, 3.801, 10.485], [0.21, 7.292, 4.978], [2.196, 3.002, 3.93], [0.191, 5.22, 3.305], [4.663, 1.259, 7.203], [10.664, 10.58, 4.207], [5.756, 5.24, 2.546], [8.651, 2.468, 1.376], [2.594, 5.992, 4.169], [0.241, 3.777, 0.556], [10.282, 4.223, 6.023], [9.867, 10.619, 9.446], [2.644, 10.41, 8.662], [3.509, 3.747, 1.283], [5.53, 3.772, 7.98], [0.9, 1.51, 8.799], [1.849, 0.542, 2.968], [5.423, 6.575, 10.711], [5.107, 9.543, 9.519], [10.478, 2.647, 3.712], [7.92, 6.764, 5.653], [0.469, 4.553, 8.582], [4.815, 1.869, 4.599], [9.351, 2.753, 9.204], [2.252, 6.542, 1.463]]}}, "run_times": ["r²SCAN response to a field in our DFT code, 4 runs (98 atoms): 32 to 38 s each on one H100."]}